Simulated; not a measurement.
{"formula": "RbVO(P2O7)", "space_group": "P2_1/c", "property": "point defect", "of": {"defect": "O vacancy", "site": ["O", "4e", 0.0356, 0.0229, 0.8981]}, "method": {"name": "r²SCAN supercell at one k-point, searched from several starting structures in PBEsol, corrected for its size, and set against HSE06's band edges", "program": "VASP 6.6.1, with our DFT code for the band edges and the permittivity, our DFT code for the search for higher spins, and pydefect 0.10.1 for the correction", "known_error": "Seven anion vacancies' levels were 0.6 eV from measured ones on average; formation energies were 0.5 eV off for Schottky and Frenkel pairs, nearly all in halides, and a like calculation of neutral oxygen vacancies was 0.8 eV off."}, "notes": ["The remaining notes are on the crystal's structure and ground state.", "In our tests on thirteen oxides of pentavalent V, the gap in r²SCAN was from 13% narrower than the measured one to 30% wider, and more often wider."], "caution": "Some of these results are doubtful; see the notes after them.", "values": {"host_band_gap_eV": 3.49, "stable_charges": [2, 1, 0], "further_charges_may_be_stable": true, "transition_levels": [{"charges": "+2/+1", "above_valence_band_eV": null, "below_conduction_band_eV": null}, {"charges": "+1/0", "above_valence_band_eV": 2.47, "below_conduction_band_eV": 1.02}], "formation_energy_with_fermi_level_at_valence_band_top_eV": {"+2": null, "+1": -1.62, "0": 0.86}, "formation_energy_with_fermi_level_in_mid_gap_eV": 0.13, "growth_for_these_energies": {"favours_the_defect": "most", "chemical_potentials_from_elements_at_0_K_eV": {"O": -1.38}, "in_equilibrium_with": ["solid RbVP₂O₇ from the Materials Project"]}, "opposite_growth": {"chemical_potentials_from_elements_at_0_K_eV": {"O": -1.1}, "in_equilibrium_with": ["O₂ gas at 1000 K and 1 bar"], "adds_to_formation_energy_eV": 0.28}, "unpaired_electrons": {"+2": 0, "+1": 1, "0": 2}}, "structure": {"cell": {"a": 4.694, "b": 9.078, "c": 16.617, "beta": 91.62}, "sites": [["Rb", "4e", 0.1487, 0.1654, 0.4187], ["V", "4e", 0.1033, 0.0851, 0.1656], ["P", "4e", 0.3515, 0.0879, 0.7416], ["P", "4e", 0.4077, 0.7043, 0.9002], ["O", "4e", 0.0356, 0.0229, 0.8981], ["O", "4e", 0.0958, -0.0185, 0.7415], ["O", "4e", 0.1615, 0.739, 0.3459], ["O", "4e", 0.2846, 0.253, 0.2554], ["O", "4e", 0.3501, 0.1825, 0.0922], ["O", "4e", 0.3201, 0.6427, 0.9781], ["O", "4e", 0.4141, 0.5335, 0.7003], ["O", "4e", 0.4647, 0.0686, 0.6516]], "relaxed_in": "r²SCAN", "starting_structure": "a measured one from the Crystallography Open Database"}, "ground_state": {"method": "r²SCAN", "program": "our DFT code", "energy_above_hull_meV_per_atom": 0, "magnetic_order": "none"}, "notes_on_the_results": {"notes": ["Charges from +2 to 0 were calculated, in a supercell of 96 atoms whose images lie 9.4 Å apart. There, at one mean-value k-point, away from Γ, VASP relaxed eight defect structures with PBEsol, and then, with r²SCAN, the best at each charge that the defect held. A relaxation stops, often at its first step in the second functional, once it is predicted to gain under 4 meV more in the first or 8 meV in the second, and that gain is counted. One that runs out of steps may have up to 50 meV left. The size correction (after Kumagai and Oba) uses a static permittivity of 5.5 to 11.6 by axis. Of three sites it is on the one that is lowest at a charge of +2, by 0.12 and 1.30 eV in PBEsol. Its other charges were started only there, and on another site its levels may differ. Of the eight sites that O has, only three were calculated.", "Aligned by the mean electrostatic potential, HSE06's valence-band top lies 0.79 eV below r²SCAN's, and its conduction-band bottom 0.54 eV above r²SCAN's, whose gap is 2.16 eV with the supercell's settings. Unless it is said below, a deep level stays put while those edges move, so its depth changes by that edge's shift.", "At a charge of +2, its nearest V (at first 1.57 Å away) moves about 0.55 Å outwards. At a charge of +1, with one unpaired electron and 89% of the atoms' spin on one V, its nearest V (at first 1.57 Å away) moves about 0.45 Å outwards. At a charge of 0, with two unpaired electrons and 77% of the atoms' spin on one V, its nearest V (at first 1.57 Å away) moves about 0.35 Å outwards.", "Where a closed shell's last filled and first empty orbitals lay close in energy and were at least partly localised, our DFT code relaxed it in r²SCAN both without spin and as a triplet. For the charge of +2, where they lay 0.18 eV apart, the triplet puts a hole into the valence band, and so isn't counted as a state of the defect; its total energy is 0.59 eV higher than the closed shell's. No state with opposed spins and no net moment was sought.", "No run was made at a negative charge, since the search stops where PBEsol shows no level of the defect's own for more electrons, so such a state isn't ruled out.", "O₂ is taken as no richer than at 1000 K and 1 bar, and all else is at 0 K. With the Fermi level near enough to the valence-band top its energy is below zero, so it would form until it had pushed the Fermi level back.", "Each charge's spin was chosen at a k-point that splits degenerate levels, and in PBEsol unless another came close there or a triplet was run as above, so a higher one may be the true one. In such a compound of V, HSE06's gap may be too wide as well as too narrow, and the levels' depths err with it. The edges' error also passes into the formation energies of charged states, and of those with a shallow or localised carrier.", "At one or more charges, the potentials at the distant atoms, on which the correction for the supercell's size is aligned, disagree among themselves. So that correction is unusually uncertain there, and the values that it's likeliest to spoil aren't given.", "The remaining notes are on the crystal's structure and ground state.", "Learned potentials relaxed some other structures of this formula and put them higher, and DFT didn't calculate them, so one may still be lower."]}, "run_times": {"this_property": ["Our DFT code, r²SCAN single point (48 atoms, 16 k-points): 8 s on 16 vCPUs (AMD EPYC).", "Our DFT code, HSE06 single point (48 atoms, 20 k-points): 4.3 min on 32 vCPUs (Intel Xeon).", "Our DFT code, r²SCAN single point with band energies (48 atoms, 30 k-points, bands at 4 k-points): 14 s on 16 vCPUs (AMD EPYC).", "Our DFT code, r²SCAN DFPT Γ-point phonons, permittivity and Born charges with their ground state (48 atoms, 30 k-points, further k-points of its own for the field's response): 4.4 min on 16 vCPUs (AMD EPYC).", "pydefect, finite-size charge corrections, 11 runs: 2 to 4 s each on 4 vCPUs (AMD EPYC), summing to 34 s.", "Our DFT code, r²SCAN relaxation of a supercell's atoms, to compare its spins, 2 runs (95 atoms, 1 k-point): 3.5 min (4 steps) and 16 min (spin-polarised, 7 steps) on 4 vCPUs (Intel Xeon).", "Its runs, timed or not, include those on the perfect crystal, and any on an element, but not those behind its hull of competing phases."]}}